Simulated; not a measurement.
{"formula": "Na3PaU2N6", "space_group": "C2/m", "property": "refractive index and optical absorption", "method": {"name": "r²SCAN by independent particles, moved to HSE06's gap, without excitons, local fields, phonons or spin–orbit coupling", "program": "dft", "known_error": "We have no test on magnets, and in our tests on 54 other crystals with direct gaps over 1.2 eV, it missed the refractive index measured below the gap by 3% on average."}, "notes": ["Spin–orbit coupling, which is left out, splits a partly filled f shell, and may change the gap and this spectrum markedly.", "The onsets share the error of HSE06's gap. We have no test on such magnets, and in our tests on four magnetic dioxides of actinides HSE06 missed the measured gap by 0.3 eV on average.", "The remaining notes are on the crystal's structure and ground state.", "Few compounds of Pa have been made, so a missing competing phase is likelier than usual.", "A partly filled 5f shell has several states in r²SCAN, and a calculation can end in one that is up to 0.1 eV per atom above the lowest, with another gap and another ranking of the magnetic orders. In our tests against measurement, r²SCAN bound U₂N₃ too strongly, by 0.12 to 0.15 eV per atom, though it had UN's formation energy right.", "The ground state's moments on uranium are the spins alone, without the orbital moments that spin–orbit coupling brings. The real moments on uranium, and their order, may be quite different, or they may vanish.", "r²SCAN puts the filled 5f levels of uranium too high and the empty ones too low, so the real gap may be much wider than r²SCAN's.", "The ground state's two gaps alone don't show whether spin–orbit coupling has inverted the bands.", "With spin–orbit coupling a gap in r²SCAN is usually too narrow, unless the bands are inverted, so it needn't be nearer the real one than the gap without.", "r²SCAN can choose the wrong magnetic order, or give one to a crystal that really has none."], "values": {"refractive_index_at_long_wavelengths": 2.36, "electronic_permittivity": 5.56, "refractive_index_at_589_nm": 2.45, "refractive_index_at_589_nm_by_polarisation": {"perpendicular to the ab plane": 2.14, "along a": 2.6, "along b": 2.6}, "birefringence_at_long_wavelengths": 0.409, "birefringence_at_589_nm": 0.457, "abbe_number": 17, "onset_of_direct_absorption_at_1_per_μm_eV": 3.08, "onset_above_band_gap_eV": 0.08, "onset_of_direct_absorption_at_10_per_μm_eV": 3.47, "direct_absorption_at_589_nm_per_μm": 0, "efficiency_of_an_ideal_solar_cell_0.5_μm_thick_by_direct_absorption_percent": 3.5}, "structure": {"cell": {"a": 6.127, "b": 10.613, "c": 5.984, "beta": 109.94}, "sites": [["Na", "2a", 0, 0, 0], ["Na", "4g", 0, 0.3299, 0], ["Pa", "2d", 0, 0.5, 0.5], ["U", "4h", 0, 0.1666, 0.5], ["N", "4i", 0.2245, 0, 0.6834], ["N", "8j", 0.2292, 0.3318, 0.683]], "relaxed_in": "r²SCAN", "starting_structure": "a calculated one from the Alexandria database"}, "ground_state": {"method": "r²SCAN", "program": "dft", "energy_above_hull_meV_per_atom": 0, "magnetic_order": "antiferromagnetic"}, "notes_on_the_results": {"notes": ["Every transition is moved up by 1.89 eV, which makes the least direct gap 3.01 eV, as in HSE06. That is also its band gap, to within 0.02 eV.", "The transition across r²SCAN's least direct gap, at Γ, is forbidden or nearly so: its Kane energy 2|p|²/m is under 0.01 eV. The first transition at that point whose mean Kane energy is 1 eV or more lies 2.96 eV higher.", "The polarisations' onsets lie close together: their spread, from where one reaches 1 per μm to where all do, is 0.02 eV.", "Up to 10 eV, the mean ε₂, smoothed by 0.1 eV, has peaks of 1.2 at 3.6 eV and 9.2 at 5.8 eV.", "Sunlight (AM1.5G) offers 1.9 mA/cm² above the band gap of 3.00 eV, of which a film 500 nm thick on a mirror, with no reflection at its front, absorbs 1.4. With only the radiative loss of a perfect absorber with that gap, a film's efficiency would be 3.5%. That is as uncertain as the absorption near the edge.", "The shift exceeds the gap that it corrects, so the strength of the absorption near the edge is uncertain. Where that absorption is strong, the index is uncertain too, even at long wavelengths. In a magnet one shift for all transitions is crude, and those within an ion's own shell, which colour many such crystals, are missing. With Pa and uranium, spin–orbit coupling could lower the edge by anything from almost nothing to about 1.2 eV, and no value from this spectrum is corrected for that. If p, d or f levels of Pa and uranium form a band edge, spin–orbit coupling mixes them, which can brighten a weak or forbidden transition, though not one that parity forbids. r²SCAN misplaces the f levels of Pa and uranium, so the transitions from or to them are unreliable."]}, "run_times": {"this_property": ["HSE06 single point with band energies, 2 runs (12 atoms, 36 k-points, bands at 3 k-points, spin-polarised): 2.2 to 3.8 min each on 16 vCPUs (Intel Xeon).", "PBEsol+U single point, 2 runs (12 atoms, 20 k-points, spin-polarised): 11 to 27 s each on 4 vCPUs.", "PBEsol+U search for the lowest filling of the orbitals (12 atoms, 20 k-points, spin-polarised, light settings): 15 s on 4 vCPUs (AMD EPYC).", "r²SCAN single point with independent-particle optics, 2 runs (12 atoms, 252 k-points, spin-polarised): 79 s (1 k-point for the optics, 53 empty bands) and 20 min (75 empty bands, k·p interpolation between the k-points) on 16 vCPUs (Intel Xeon).", "Together these used 7.4 vCPU-hours."]}}